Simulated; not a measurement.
{"formula": "CoRuO4", "space_group": "P2_1/c", "property": "Mössbauer parameters", "of": {"nucleus": "99Ru"}, "method": {"name": "r²SCAN", "program": "dft", "known_error": "In our tests its isomer shifts missed 11 measured ones by 0.06 mm/s on average, of a range of 1.9."}, "notes": ["The parameters are for atoms at rest. Velocities are for the γ ray of 89.4 keV. They are calculated without the U, on the structure and in the magnetic order that r²SCAN+U gave. The coupling is eQVzz, for the excited level's tabulated quadrupole moment Q of +231 mb (Stone, IAEA, INDC(NDS)-0833, 2021).", "The hyperfine field rests on the calculated magnetic order, leaves out its orbital and dipolar parts, which can be as large, and isn't given as a value. In our tests on two oxides, with parallel spins, it was 0.9 and 2.9 times the measured one.", "The isomer shift is against Ru metal, from the density at the nucleus by a straight line that is fitted to the measured shifts of 11 sites. Four of those are complex ions, which we calculated in salts of our own choice. We haven't compared this nucleus's calculated couplings with measured ones.", "The gradients are those of the magnetic state, whose order, uneven filling of the orbitals or slight distortion can give a site a gradient or an asymmetry that the structure's symmetry forbids.", "The gradient at Ru depends on how its open d shell is filled, which spin–orbit coupling, left out here, can change. In our tests on four salts of Fe with nearly degenerate d orbitals, the splittings were mostly 1.6 to 3 times too large.", "The remaining notes are on the crystal's structure and ground state.", "r²SCAN+U can choose the wrong magnetic order, or give one to a crystal that really has none."], "caution": "The crystal's structure or ground state is in some doubt; see the notes after the results.", "values": {"sites": {"Ru": {"isomer_shift_mm_per_s": 0.05, "quadrupole_coupling_mm_per_s": -0.41, "Vzz_1e21_V_per_m2": -5.35, "asymmetry": 0.29, "Vzz_axis": "at 28° to its shortest bond (to O)", "contact_hyperfine_field_T": null}}}, "structure": {"cell": {"a": 5.414, "b": 4.484, "c": 5.472, "beta": 112.1}, "sites": [["Co", "2a", 0, 0, 0], ["Ru", "2d", 0.5, 0, 0.5], ["O", "4e", 0.1641, 0.202, 0.3649], ["O", "4e", 0.3489, 0.71, 0.6665]], "relaxed_in": "r²SCAN+U (U = 2.3 eV on Co)", "starting_structure": "a calculated one from the Alexandria database"}, "ground_state": {"method": "r²SCAN+U", "program": "dft", "energy_above_hull_meV_per_atom": 38, "magnetic_order": "antiferromagnetic", "kind_of_order_is_decided_in_this_method": false}, "notes_on_the_results": {"notes": ["At Ru the calculation gives a contact hyperfine field of size 39.9 T.", "By Löwdin's projections, Ru's d orbitals hold 5.99 electrons, and dxy + dx²−y² − (dxz + dyz)/2 − dz² is +0.01, with z along the axis of Vzz. These counts move charge from anions to cations, so they compare only between sites with like neighbours, and to about 0.03 electron. A positive imbalance makes Vzz more positive, but uneven p orbitals, which aren't counted, often outweigh it.", "The remaining notes are on the crystal's structure and ground state.", "Another structure of this formula, one from our own calculations in space group Cmmm, lies 8 meV per atom below the crystal.", "In its magnetic order, a distortion shifts atoms by up to 0.04 Å, which is averaged out in the structure that is given.", "The electrons with a U may settle in several states, and this is the lowest that a search found in this cell.", "The crystal has moments on Ru, which has no U, and in our tests on such compounds the gap in r²SCAN+U was typically a third of HSE06's.", "The ground state leaves out spin–orbit coupling, which is strong on Ru, and can change or remove the moments, and with them the order and any gap."]}, "run_times": {"this_property": ["r²SCAN single point, 3 runs (24 atoms, spin-polarised): from 38 s (50 k-points) to 1.8 min (168 k-points) on 16 vCPUs (AMD EPYC), summing to 4.0 min.", "r²SCAN single point with electric field gradients (24 atoms, 168 k-points, spin-polarised): 84 s on 16 vCPUs (AMD EPYC).", "Together these used 87 vCPU-minutes."]}}